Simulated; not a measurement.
{"formula": "KSb4F13", "space_group": "I4/m", "property": "band gap under pressure", "method": {"name": "r²SCAN+rVV10, from cells of slightly less and more volume with the shape and atoms relaxed, at 0 K", "program": "dft", "known_error": "In our tests of r²SCAN on nine mostly stiff crystals without moments, the gap's dE/d ln V was on average 1.0 eV from the measured one and its dE/dP 7 meV per GPa, though a soft crystal's error per GPa can be many times that."}, "notes": ["Its molecules, chains or layers are only weakly bound to one another, so the modulus, and any slope per GPa, is rough.", "The slopes leave out spin–orbit coupling, which can change them.", "The remaining notes are on the crystal's structure and ground state.", "A real form can lie above another if it is made at high pressure or temperature. DFT can also misrank two forms, as r²SCAN puts rutile above anatase, and hcp Co above bcc.", "The gap of a halide in r²SCAN+rVV10 is typically 25 to 35% too narrow, by our tests."], "caution": "Some of these results are doubtful; see the notes after them.", "values": {"gap_slope_with_pressure_meV_per_GPa": -61.3, "gap_slope_with_log_volume_eV": 1.53, "least_direct_gap_slope_with_log_volume_eV": 1.69, "hydrostatic_bulk_modulus_GPa": 25.0}, "structure": {"cell": {"a": 9.913, "c": 5.556}, "sites": [["K", "2a", 0, 0, 0], ["Sb", "8h", 0.2256, 0.4944, 0], ["F", "2b", 0, 0, 0.5], ["F", "8h", 0.0683, 0.6178, 0], ["F", "16i", 0.1123, 0.2041, 0.2516]], "relaxed_in": "r²SCAN+rVV10", "starting_structure": "a calculated one from the Materials Project"}, "ground_state": {"method": "r²SCAN+rVV10", "program": "dft", "energy_above_hull_meV_per_atom": 63, "band_gap_eV": 5.11, "band_gap_with_spin_orbit_eV": 5.07, "magnetic_order": "none"}, "notes_on_the_results": {"notes": ["With 2% less and more volume (steps of 0.02 in ln V), and the shape and atoms relaxed, the pressure changes by +0.53 and −0.47 GPa, which is a bulk modulus of 25.0 GPa. Each 1% of volume changes a by 0.33% and c by 0.35%.", "The r²SCAN+rVV10 gap changes by −31 meV when squeezed and by +30 meV when stretched, so dE/d ln V is 1.53 eV and dE/dP is −61.3 meV per GPa.", "The least direct gap changes by −34 meV when squeezed and by +33 meV when stretched, so its dE/d ln V is 1.69 eV and its dE/dP is −67.8 meV per GPa.", "Its elastic constants didn't settle whether the structure is mechanically stable, and these results are for it with its symmetry kept.", "The remaining notes are on the crystal's structure and ground state.", "The crystal lies 63 meV per atom above another structure of this formula, one from the Materials Project in space group I-4."]}, "run_times": {"this_property": ["r²SCAN+rVV10 relaxation in a fixed cell, 5 runs (18 atoms, 160 k-points): from 9 s (1 step) to 15 s (5 steps) on 16 vCPUs (AMD EPYC), summing to 60 s.", "r²SCAN+rVV10 single point with band energies, 3 runs (18 atoms, 32 k-points, bands at 41 k-points): 7 to 8 s each on 16 vCPUs (AMD EPYC), summing to 23 s.", "Together these used 22 vCPU-minutes."]}}